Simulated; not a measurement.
{"material": "amorphous Zr₈₁Ta₁₉ oxide", "family": "optical oxide films and glasses", "design": {"base": "Zr", "second": "Ta", "second_percent": 19, "third": null, "third_percent": 0, "fourth": null, "fourth_percent": 0}, "nominal_atomic_percent": {"O": 67.69, "Ta": 6.14, "Zr": 26.17}, "method": "One cell of this glass, which learned potentials quenched from the melt and DFT then relaxed. One cell's values scatter about the glass's. Springs kept the hot anions from pairing. So fast a quench leaves more disorder than a real glass has, and the composition may really crystallise or unmix. VASP then calculated the cells in r²SCAN+rVV10 at one k-point, without spin. A cell counts as relaxed if no force is over 0.15 eV/Å. A learned potential proposes how the ions follow a strain or a field, and directions in which it slides are pinned. That can leave one cell's modulus a fifth too high. The moduli are Voigt's averages, an upper bound. Neighbours are counted within 1.32 times the cation's usual distance to its three nearest anions, and their means are over the cations. The mean bond length averages each kind of bond's median. The formation energy is from the elements' crystals and molecules, whose runs had their own cutoff and k-meshes, with no correction. The electrons' responses are plain r²SCAN's. The spectrum is of independent electrons on a finer mesh, with the empty bands raised by HSE06's shift. Tauc's line is fitted where α is 30,000 to 200,000 per cm, and no gap is given where it ends well below the cells' lowest transitions. The index is at 633 nm, from ε∞ in a finite field, with that spectrum's dispersion.", "check_against_measurements": {"summary": "Against measurements on dense films and bulk glasses of oxides and oxynitrides, this method's mean error, and its root-mean-square error in a change, were: density 1% low and 5% (45 cases); Young's modulus 18% low and 21% (29 cases); index 1% high and 3% (34 cases); dielectric constant κ 3% low and 37% (76 cases); Tauc gap 13% low and 23% (31 cases, and 1 with no value). Over amorphous materials of all sorts, they were 1% high and 2% for 50 bond lengths, and 1% high and 13% for 53 coordination numbers. No formation energy or thermal conductivity was compared.", "properties": {"density": {"bar": "met", "least_change_taken_as_resolved": "12%"}, "Young's modulus": {"bar": "missed, with an error in a change of 21% (23% among films), against a bar of 11% and 64% for predicting no change", "least_change_taken_as_resolved": "26%"}, "refractive index": {"bar": "missed, with an error in a change of 4.1% among films, against a bar of 3.5% and 19% for predicting no change", "least_change_taken_as_resolved": "7%"}, "dielectric constant κ": {"bar": "missed, with an error in a change of 37% (45% among films), against a bar of 15% and 90% for predicting no change", "least_change_taken_as_resolved": "57%"}, "Tauc gap": {"bar": "missed, with an error in a change of 23%, against a bar of 9% and 39% for predicting no change", "least_change_taken_as_resolved": "26%"}, "mean bond length": {"bar": "missed, with an error in a change of 2.7% among films, against a bar of 2% and 22% for predicting no change", "least_change_taken_as_resolved": "4%"}, "mean coordination number": {"bar": "missed, with an error in a change of 13% (15% among films), against a bar of 10% and 69% for predicting no change", "least_change_taken_as_resolved": "17%"}}}, "known_limit": "In the comparison with measurements, five of nine films with much La or Zr had a calculated κ of 1.6 to 1.8 times the measured one, though two of LaLuO₃ had a third too little. So a rise in κ that comes from adding either may not be real.", "atoms_in_the_cell": {"O": 67, "Ta": 6, "Zr": 26}, "density_g_per_cm3": 6.119, "youngs_modulus_gpa": 147.863, "mean_coordination": 6.531, "mean_bond_length_angstrom": 2.117, "formation_energy_ev_per_atom": -3.556, "static_dielectric_constant": 24.308, "refractive_index": 2.198, "tauc_gap_ev": 4.972, "bulk_modulus_gpa": 140.01, "shear_modulus_gpa": 55.84, "electronic_dielectric_constant": 4.654, "hse06_gap_between_levels_at_gamma_ev": 4.904, "failures": [], "structure_from_the_learned_potential": {"cubic_cell_side_angstrom": 10.727, "positions_angstrom": {"O": [[10.314, 7.901, 6.253], [2.081, 4.499, 10.524], [7.8, 3.494, 7.516], [10.615, 5.287, 5.697], [4.945, 6.88, 5.915], [8.033, 9.51, 6.931], [9.113, 0.979, 4.947], [5.502, 9.125, 5.025], [6.906, 10.307, 1.248], [8.007, 8.766, 4.507], [10.129, 0.239, 2.067], [0.384, 7.153, 8.931], [6.809, 3.268, 2.642], [5.054, 10.519, 9.636], [4.456, 1.289, 0.811], [1.63, 1.478, 10.564], [8.138, 9.191, 9.576], [2.398, 8.478, 3.667], [1.514, 4.162, 8.212], [9.435, 5.911, 0.422], [8.496, 3.781, 4.866], [4.908, 9.408, 2.675], [1.764, 1.074, 2.583], [6.839, 5.533, 1.448], [2.846, 6.099, 4.744], [0.705, 2.714, 5.055], [5.218, 5.762, 9.399], [10.651, 9.513, 9.758], [10.616, 10.132, 7.21], [8.248, 6.94, 7.618], [10.517, 8.36, 3.77], [0.327, 8.808, 1.292], [6.932, 0.331, 3.656], [10.241, 2.304, 7.706], [3.21, 5.794, 7.491], [4.526, 1.64, 3.582], [2.434, 8.27, 6.37], [3.126, 7.216, 9.74], [8.458, 8.438, 1.875], [2.638, 9.633, 8.596], [4.285, 2.535, 8.941], [5.508, 8.296, 0.261], [10.094, 3.464, 10.664], [7.523, 6.101, 5.381], [0.806, 3.676, 2.21], [9.232, 2.739, 2.602], [7.455, 1.328, 8.65], [5.219, 4.713, 4.348], [5.68, 8.446, 7.834], [9.362, 1.177, 10.453], [2.948, 3.393, 5.872], [5.458, 0.517, 7.077], [2.967, 9.75, 0.592], [0.759, 5.956, 3.259], [3.187, 0.484, 5.37], [1.129, 6.588, 0.771], [2.113, 1.357, 7.692], [8.978, 5.457, 2.93], [3.826, 6.57, 2.115], [6.47, 2.154, 5.436], [5.181, 4.243, 7.213], [9.581, 4.656, 8.585], [6.211, 7.292, 3.246], [0.797, 10.419, 4.834], [4.31, 4.387, 0.7], [3.227, 3.611, 2.906], [7.504, 3.44, 10.288]], "Ta": [[8.873, 2.699, 9.134], [4.951, 10.01, 0.823], [1.158, 2.836, 7.013], [6.962, 9.144, 2.936], [7.917, 2.051, 4.091], [4.065, 4.989, 5.843]], "Zr": [[10.163, 7.038, 2.013], [1.615, 8.434, 10.343], [0.309, 5.328, 9.833], [2.568, 2.074, 4.117], [3.174, 0.865, 9.583], [4.188, 7.62, 3.964], [6.063, 2.456, 7.507], [1.146, 9.878, 2.873], [3.782, 7.697, 7.902], [6.697, 10.121, 8.499], [5.25, 0.393, 5.046], [2.39, 5.096, 1.721], [9.667, 8.495, 8.215], [9.224, 9.976, 0.466], [3.707, 4.506, 9.148], [6.96, 5.342, 3.608], [8.432, 4.221, 1.118], [8.797, 5.159, 6.757], [4.889, 2.844, 1.962], [10.407, 4.184, 3.892], [1.017, 7.155, 5.024], [0.215, 1.925, 1.187], [5.265, 6.358, 0.556], [6.87, 7.85, 6.182], [9.647, 9.733, 5.356], [1.84, 10.207, 6.689]]}}, "structure_relaxed_by_dft": {"cubic_cell_side_angstrom": 10.712, "positions_angstrom": {"O": [[10.283, 7.85, 6.247], [2.063, 4.481, 10.533], [7.762, 3.506, 7.521], [10.644, 5.237, 5.723], [4.94, 6.869, 5.936], [8.035, 9.499, 6.936], [9.116, 0.958, 4.961], [5.511, 9.115, 5.006], [6.888, 10.309, 1.242], [8.004, 8.739, 4.516], [10.118, 0.235, 2.073], [0.391, 7.14, 8.919], [6.828, 3.284, 2.654], [5.029, 10.517, 9.625], [4.438, 1.298, 0.805], [1.615, 1.46, 10.542], [8.118, 9.167, 9.57], [2.403, 8.463, 3.635], [1.491, 4.151, 8.212], [9.404, 5.907, 0.425], [8.524, 3.755, 4.902], [4.908, 9.402, 2.678], [1.765, 1.074, 2.588], [6.808, 5.53, 1.431], [2.847, 6.079, 4.719], [0.705, 2.677, 5.022], [5.187, 5.82, 9.312], [10.626, 9.504, 9.744], [10.63, 10.084, 7.198], [8.224, 6.924, 7.627], [10.503, 8.336, 3.766], [0.306, 8.79, 1.285], [6.947, 0.335, 3.65], [10.198, 2.304, 7.676], [3.165, 5.782, 7.46], [4.56, 1.67, 3.553], [2.46, 8.25, 6.337], [3.109, 7.161, 9.757], [8.441, 8.428, 1.882], [2.643, 9.59, 8.583], [4.261, 2.535, 8.937], [5.496, 8.316, 0.233], [10.077, 3.46, 10.665], [7.53, 6.09, 5.369], [0.828, 3.663, 2.228], [9.237, 2.726, 2.616], [7.437, 1.322, 8.638], [5.209, 4.732, 4.334], [5.671, 8.447, 7.82], [9.34, 1.179, 10.439], [2.918, 3.403, 5.847], [5.433, 0.509, 7.067], [2.95, 9.721, 0.618], [0.759, 5.944, 3.266], [3.194, 0.5, 5.324], [1.109, 6.577, 0.783], [2.094, 1.35, 7.661], [8.964, 5.437, 2.937], [3.839, 6.568, 2.106], [6.473, 2.152, 5.435], [5.144, 4.222, 7.209], [9.55, 4.638, 8.598], [6.206, 7.292, 3.237], [0.818, 10.366, 4.831], [4.321, 4.407, 0.64], [3.261, 3.624, 2.871], [7.477, 3.437, 10.278]], "Ta": [[8.854, 2.691, 9.129], [4.93, 10.028, 0.831], [1.135, 2.839, 6.983], [6.953, 9.141, 2.951], [7.933, 2.054, 4.102], [4.052, 4.989, 5.84]], "Zr": [[10.134, 7.031, 2.026], [1.602, 8.417, 10.331], [0.305, 5.316, 9.824], [2.589, 2.099, 4.09], [3.159, 0.862, 9.54], [4.182, 7.617, 3.962], [6.043, 2.446, 7.507], [1.15, 9.858, 2.851], [3.794, 7.663, 7.913], [6.68, 10.101, 8.497], [5.245, 0.405, 5.029], [2.383, 5.112, 1.733], [9.644, 8.477, 8.212], [9.198, 9.961, 0.467], [3.681, 4.509, 9.136], [6.943, 5.354, 3.592], [8.413, 4.221, 1.122], [8.787, 5.142, 6.759], [4.913, 2.872, 1.924], [10.408, 4.169, 3.897], [1.021, 7.132, 5.031], [0.223, 1.921, 1.198], [5.254, 6.382, 0.506], [6.87, 7.832, 6.187], [9.64, 9.71, 5.354], [1.86, 10.186, 6.657]]}}, "run_times": ["melt and quench on the learned potential PET-MAD-S 1.6 (with VASP's single points, to correct its pressure), 6 runs (99 atoms): 3,419 to 7,706 s each on 4 vCPUs (AMD EPYC, Intel Xeon).", "r²SCAN+rVV10 relaxation in VASP, 6 runs (99 atoms): 344 to 1,109 s each on 16 vCPUs (AMD EPYC, Intel Xeon).", "r²SCAN response to a field in VASP, 4 runs (99 atoms): 1,008 to 2,442 s each on 16 vCPUs (AMD EPYC, Intel Xeon).", "r²SCAN+rVV10 force constants in VASP, 4 runs (99 atoms): 473 to 808 s each on 16 vCPUs (AMD EPYC, Intel Xeon).", "r²SCAN+rVV10 elastic constants in VASP, 6 runs (99 atoms): 885 to 1,201 s each on 16 vCPUs (AMD EPYC, Intel Xeon).", "HSE06 levels in VASP, 4 runs (99 atoms): 168 to 422 s each on 16 vCPUs (AMD EPYC, Intel Xeon).", "r²SCAN optical spectrum in VASP, 4 runs (99 atoms): 597 to 1,136 s each on 16 vCPUs (AMD EPYC, Intel Xeon)."]}